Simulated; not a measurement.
{"formula": "HfCoGa", "space_group": "P-62m", "property": "orbital make-up of the electronic states", "method": {"name": "r²SCAN, with Löwdin's projections of the states", "program": "our DFT code", "known_error": "In our tests on 61 crystals, our DFT code and VASP agreed within 0.05 eV on a centre and 1 point on a share nine times in ten, but another choice of orbitals often changes a share by 10 to 60% of itself, and typically moves a centre by 0.1 eV, or by 0.3 for an early metal's d and 0.7 for a metal's p."}, "notes": ["Our DFT code projects the states on free atoms' orbitals, made orthogonal by Löwdin's method, and our own script averages over energy, so counts and shares are approximate.", "A shell's centre is the mean energy of the middle 80% of its filled states, over all its element's atoms, and its marks are the means around their 10% and 90% points. Its count includes its share of the bonds, so a formally empty shell has one too.", "Energies are from the Fermi level, and states are counted down to −12 eV, or −17 for Hf 5d, Ga 4s and Ga 4p. A shell may have gaps between its marks, so its centre is a mean and needn't be a level. Weight in a distant band can pull a mark far out, and the centre too.", "Densities of states are of both spins, and are converged to about 5%, except beside narrow peaks and in dips. Those at the Fermi level are averaged over about 0.1 eV, so beside a steep edge they take in its tail.", "The rest of the states lies in shells that aren't named, such as most elements' outer s, or in no orbital, as between the atoms. Most metals' empty p shells aren't projected on, so their neighbours' counts and shares take in part of that weight.", "These states are calculated without spin–orbit coupling, which would split Hf 5d.", "The remaining notes are on the crystal's structure and ground state.", "r²SCAN can give a metal moments that are too large, or that the real one lacks, and can choose the wrong order."], "caution": "The crystal's structure or ground state is in some doubt; see the notes after the results.", "values": {"filled_shells": {"Hf 5d": {"electrons_per_atom": 3.1, "centre_eV": -2.44, "lower_mark_eV": -5.9, "upper_mark_eV": -0.5}, "Co 3d": {"electrons_per_atom": 7.9, "centre_eV": -1.86, "lower_mark_eV": -3.3, "upper_mark_eV": -0.8}, "Ga 4s": {"electrons_per_atom": 1.1, "centre_eV": -7.0, "lower_mark_eV": -9.2, "upper_mark_eV": -3.1}, "Ga 4p": {"electrons_per_atom": 2.4, "centre_eV": -3.05, "lower_mark_eV": -6.6, "upper_mark_eV": -0.6}}, "states_at_the_fermi_level_per_eV_per_atom": 0.58, "mean_states_per_eV_per_atom_in_ranges_from_the_fermi_level": {"−1.5 to 0 eV": 1.08, "−0.3 to 0 eV": 0.62, "0 to 0.3 eV": 0.43, "0 to 1.5 eV": 0.43}, "shares_at_the_fermi_level_percent": {"Co 3d": 35, "Hf 5d": 34, "Ga 4p": 23, "Ga 4s": 1, "the rest": 7}, "states_at_the_fermi_level_per_eV_per_atom_of_its_element": {"Hf 5d": 0.58, "Co 3d": 0.62, "Ga 4s": 0.014, "Ga 4p": 0.4}}, "structure": {"cell": {"a": 6.967, "c": 3.229}, "sites": [["Hf", "3f", 0.398, 0, 0], ["Co", "1a", 0, 0, 0], ["Co", "2d", "1/3", "2/3", 0.5], ["Ga", "3g", 0.7329, 0, 0.5]], "relaxed_in": "r²SCAN", "starting_structure": "a calculated one from the Materials Project"}, "ground_state": {"method": "r²SCAN", "program": "our DFT code", "energy_above_hull_meV_per_atom": 0, "magnetic_order": "ferrimagnetic", "kind_of_order_is_decided_in_this_method": false}, "notes_on_the_results": {"notes": ["Within 1.5 eV of the Fermi level the density of states, per eV and atom and averaged over about 0.1 eV, is highest (2.06) at −1.40 eV. It stays above half of that from −2.78 to −0.98 eV. Within 1.5 eV of the Fermi level it is lowest (0.14) at +0.40 eV.", "The remaining notes are on the crystal's structure and ground state.", "The magnetic order is undecided, since most of the net moment is that of Co spins, alone or in chains or layers, on which the other spins' couplings largely cancel, and no order was obtained that differs only in that these alternate."]}, "run_times": {"this_property": ["Our DFT code, r²SCAN single point with density of states (9 atoms, 396 k-points, 2,420-point k-mesh for the density of states, spin-polarised): 62 s on 16 vCPUs (AMD EPYC)."]}}